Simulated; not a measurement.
{"formula": "SrV2O6", "space_group": "C222", "property": "Seebeck coefficient against doping and temperature", "of": {"carriers": "electrons"}, "method": {"name": "Boltzmann equation at a constant relaxation time, on r²SCAN's bands with spin–orbit coupling", "program": "The DFT code and BoltzTraP2 26.3.1", "known_error": "In our only tests with gaps over 1 eV in r²SCAN, on three oxides and TiCoSb, whose gaps reach 2.2 eV, it fell short of all 14 measured coefficients, typically by a third."}, "notes": ["BoltzTraP2 interpolated the bands from 50 k-points that symmetry leaves distinct, and misses further points near the edges by about 2 meV.", "Each mass is that of one parabolic band with as many electrons and the same conductivity or Seebeck coefficient.", "The values without an axis are for grains of all orientations side by side.", "While one sign of carrier conducts, the coefficient depends on how the relaxation time changes with energy, and not on its length. The second set of values has scattering in proportion to the density of states, which in doped crystals missed measurements by more, nearly always falling short, and sometimes had the wrong sign.", "Doping only moves the Fermi level in the static crystal's bands, which is crude at 10²¹ per cm³. Phonon drag and polarons are left out, and whether the crystal can be so doped or so heated isn't calculated.", "The remaining notes are on the crystal's structure and ground state.", "In our tests on thirteen oxides of pentavalent V, the gap in r²SCAN was from 13% narrower than the measured one to 30% wider, and more often wider."], "caution": "Some of these results are doubtful; see the notes after them.", "values": {"net_doping_per_cm3": [1e+18, 1e+19, 1e+20, 1e+21], "seebeck_coefficient_microvolt_per_K": {"300 K": [-690, -492, -298, -123], "600 K": [-764, -565, -367, -172], "900 K": [-789, -590, -392, -191]}, "seebeck_coefficient_with_scattering_by_density_of_states_microvolt_per_K": {"300 K": [-614, -417, -228, -99], "600 K": [-729, -531, -335, -156], "900 K": [-771, -573, -375, -182]}, "seebeck_coefficient_by_axis_microvolt_per_K": {"a": {"300 K": [-691, -493, -299, -123], "600 K": [-764, -565, -367, -171], "900 K": [-790, -591, -393, -193]}, "b": {"300 K": [-699, -502, -308, -133], "600 K": [-773, -575, -376, -180], "900 K": [-794, -596, -397, -196]}, "c": {"300 K": [-647, -449, -252, -52], "600 K": [-693, -495, -296, -88], "900 K": [-717, -519, -320, -113]}}, "conductivity_over_relaxation_time_1e18_per_ohm_m_s": {"300 K": [0.007, 0.07, 0.69, 6.1], "600 K": [0.0058, 0.058, 0.57, 5.3], "900 K": [0.0049, 0.049, 0.49, 4.6]}, "conductivity_over_relaxation_time_by_axis_1e18_per_ohm_m_s": {"a": {"300 K": [0.0059, 0.059, 0.58, 5.2], "600 K": [0.0049, 0.048, 0.48, 4.5], "900 K": [0.0041, 0.041, 0.41, 3.9]}, "b": {"300 K": [0.012, 0.12, 1.2, 12], "600 K": [0.011, 0.11, 1.1, 11], "900 K": [0.0097, 0.097, 0.97, 9.3]}, "c": {"300 K": [0.0028, 0.028, 0.26, 1.6], "600 K": [0.0014, 0.014, 0.14, 0.96], "900 K": [0.00087, 0.0086, 0.084, 0.63]}}, "fermi_level_above_the_conduction_band_bottom_eV": {"300 K": [-0.14, -0.08, -0.02, 0.06], "600 K": [-0.34, -0.22, -0.1, 0.04], "900 K": [-0.56, -0.38, -0.2, 0.0]}, "conductivity_mass_in_electron_masses": {"300 K": [4.0, 4.0, 4.1, 4.6], "600 K": [4.9, 4.9, 4.9, 5.3], "900 K": [5.7, 5.7, 5.8, 6.1]}, "seebeck_mass_in_electron_masses": {"300 K": [4.6, 4.6, 4.7, 4.7], "600 K": [4.1, 4.1, 4.0, 3.7], "900 K": [3.3, 3.3, 3.2, 3.0]}, "highest_power_factor_over_relaxation_time_1e10_W_per_m_K2_s": {"300 K": 9.9, "600 K": 16, "900 K": 17}, "doping_at_that_power_factor_per_cm3": {"300 K": 6e+20, "600 K": 9e+20, "900 K": 1e+21}, "seebeck_coefficient_at_that_power_factor_microvolt_per_K": {"300 K": -156, "600 K": -182, "900 K": -191}, "gap_of_these_bands_eV": 3.19}, "structure": {"cell": {"a": 8.253, "b": 12.369, "c": 7.64}, "sites": [["Sr", "2a", 0, 0, 0], ["Sr", "4h", 0, 0.1708, 0.5], ["V", "4k", 0.25, 0.25, 0.9222], ["V", "8l", 0.184, 0.4298, 0.2598], ["O", "4j", 0, 0.5, 0.239], ["O", "8l", 0.0865, 0.2373, 0.8015], ["O", "8l", 0.1604, 0.0105, 0.7002], ["O", "8l", 0.1786, 0.3425, 0.4202], ["O", "8l", 0.2435, 0.3702, 0.0547]], "relaxed_in": "r²SCAN", "starting_structure": "a guess, made by putting other elements into another crystal's structure, and relaxing or resizing it with learned potentials"}, "ground_state": {"method": "r²SCAN", "program": "dft", "energy_above_hull_meV_per_atom": 1, "magnetic_order": "none"}, "notes_on_the_results": {"notes": ["The bands have a gap of 3.19 eV, against a gap of 3.19 eV without spin–orbit coupling.", "Within 0.3 eV of their bottom, the conduction bands have minima at the zone-boundary point k = (0, 1, 0.5) (one valley) and at the zone-boundary point k = (0, 1, 0) (one valley, 0.14 eV higher). Here k is in the reciprocal axes of the conventional cell. Valleys with a barrier of under 15 meV between them count as one.", "The highest power factor is sought among the dopings of 10¹⁷ to 10²¹ per cm³ that give the coefficient the carriers' own sign, and leave the Fermi level within 0.5 eV of the gap. At 900 K it is still rising at one of those limits."]}, "run_times": {"this_property": ["r²SCAN+SOC single point with band energies, 2 runs (27 atoms, 3×3×3 k-mesh): 53 s (bands at 63 k-points) and 82 s (bands at 27 k-points) on 16 vCPUs.", "BoltzTraP2, band interpolation and Boltzmann transport (27 atoms, 52 bands, 50 irreducible k-points): 7 s on 4 vCPUs (AMD EPYC).", "BoltzTraP2, band interpolation and search for valleys (27 atoms, 52 bands, 50 irreducible k-points): 3 s on 4 vCPUs (AMD EPYC).", "Together these used 37 vCPU-minutes."]}}